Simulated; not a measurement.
{"formula": "Zr", "space_group": "P6_3/mmc", "property": "Bader charges", "method": {"name": "r²SCAN, with Bader's analysis of the density", "program": "our DFT code", "known_error": "In our tests on over 100 crystals, our DFT code's and VASP's mean charges of an element differed by 0.01 e in the median, and by about 0.3 e at most, in perchlorates, where our DFT code's match a calculation with all the electrons."}, "notes": ["Sites are numbered by element in the order of the structure's list, and are given only where an element's atoms differ by 0.05 e or more.", "A Bader charge is not an oxidation state: in a salt it's usually smaller, and in an alloy it also counts how the atoms share the space.", "Our own script averages the atoms' charges, and gives any maximum of the density on a bond between two like atoms of a non-metal or metalloid to those atoms.", "Electrons between the atoms, as in an electride, count as an atom's unless the density has a maximum there."], "caution": "The crystal's structure or ground state is in some doubt; see the notes after the results.", "values": {"mean_charges_e": {"Zr": 0.0}, "charges_of_unlike_sites_e": {"Zr1": -0.17, "Zr2": 0.09}, "mean_basin_volumes_Å3": {"Zr": 23.4}}, "structure": {"cell": {"a": 3.229, "c": 15.593}, "sites": [["Zr", "2b", 0, 0, 0.25], ["Zr", "4f", "1/3", "2/3", 0.0826]], "relaxed_in": "r²SCAN", "starting_structure": "a calculated one from the Alexandria database"}, "ground_state": {"method": "r²SCAN", "program": "our DFT code", "energy_above_hull_meV_per_atom": 66, "magnetic_order": "none"}, "notes_on_the_results": {"notes": ["The remaining notes are on the crystal's structure and ground state.", "The crystal's relaxation began in space group Cmcm with 6 atoms in the primitive cell, and ended within 0.03 Å of the higher symmetry of space group P6_3/mmc.", "Started from a learned potential's guess instead, DFT relaxes the crystal into another form, with space group P6_3/mmc and 23.49 Å³ per atom, which is 53 meV per atom lower.", "Another structure of this formula, a measured one (COD 9008523) in space group P6_3/mmc too but with its atoms arranged differently, lies 53 meV per atom below the crystal."]}, "run_times": {"this_property": ["Our DFT code, r²SCAN single point with Bader charges (6 atoms, 768 k-points): 52 s on 4 vCPUs (Intel Xeon)."]}}